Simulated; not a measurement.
{"material": "amorphous SiO₂/largely crystalline HfO₂ with an oxide layer of 50% B and 50% Lu", "family": "dipole layers between amorphous silica and largely crystalline hafnia", "design": {"dopant": "B", "codopant": "Lu", "share": 50}, "added_cations_1e14_per_cm2": {"B": 3.63, "Lu": 3.63}, "method": "Learned potentials made this structure. NEP89 quenched the two films, and PET-MAD relaxed them, and then, with every mass set to 25 u, melted the middle of the stack at 5000 K, held it at 3200 K for 4.5 ps, cooled it to 1400 K in 9 ps and then to 100 K, and relaxed it. r²SCAN at 500 eV (PAW, Γ point, dipole correction) then relaxed it for up to 12 steps, towards 0.12 eV/Å. Atoms tagged 0 stayed where the potentials put them, and those tagged 2 moved as one body. The undoped stacks' and crystalline oxides' values were calculated beforehand in the DFT code, with the same PAW files. A threshold shift is the vacuum step of a blank, which is the same stack with a layer of HfO₂, less this stack's.", "check_against_measurements": "This method missed its check: for six elements, differences between mean shifts were 0.32 V off, where 0.25 was allowed and predicting no change gives 0.44. That supports a large change's direction, and not its size. The other quantities are unchecked. No measured shift was compared for B. No measured shift was compared for Lu.", "limits": "There is no silicon channel, gate metal or fixed charge, and the layer was put at the interface by hand. The potentials have no explicit long-range electrostatics. PET-MAD's energies favour large dipoles more than r²SCAN's do, so it probably exaggerates differences between layers. The slab's free faces can set its gap. The melt's height is fixed by an assumed volume for each oxide, which the added thickness mostly repeats.", "note": "This is one small glass. Its step scatters from glass to glass by 0.6 to 1.2 V, depending on the layer, so only the mean of many is a prediction. A state's shares are as the DFT code divides it among the atoms, and another division would give other shares.", "zero_of_the_shifts": "The blank only adds HfO₂ to HfO₂, which should shift nothing, yet its vacuum step lies 0.26 ± 0.05 V from that of the stack with no layer, for an unknown cause. So the zero of these shifts is unsure by about that much, and those from the blank were mostly more negative than the measured ones. This layer's mean shift is negative from the blank and positive from the stack with no layer, so the calculation doesn't show which way it moves a threshold.", "threshold_shift_of_all_cells_V": {"mean": -0.141, "standard_error": 0.079, "cells": 125, "mean_from_the_stack_with_no_layer": 0.133}, "r2SCAN": {"vacuum_step_hafnia_less_silica_eV": -0.935, "slab_gap_eV": 4.423, "highest_filled_state_shares": {"O": 0.93, "Si": 0.0, "Hf": 0.03, "Lu": 0.05, "B": 0.0}, "lowest_empty_state_shares": {"O": 0.45, "Si": 0.01, "Hf": 0.51, "Lu": 0.03, "B": 0.01}, "threshold_shift_V": -0.691, "largest_force_left_eV_per_angstrom": 0.074, "dopants": {"B": {"effective_coordination_number": 3.22, "oxygen_bond_angstrom": 1.394, "share_of_its_oxygens_on_Si": 0.42, "share_of_its_oxygens_on_Hf": 0.42}, "Lu": {"effective_coordination_number": 5.12, "oxygen_bond_angstrom": 2.202, "share_of_its_oxygens_on_Si": 0.32, "share_of_its_oxygens_on_Hf": 0.58}}, "Si_O_Si_bridges": 43, "oxygens_on_one_Si": 10, "O_O_bonds": 0}, "structure_from_the_learned_potentials": {"cell_angstrom": [10.5, 10.5, 29.0], "elements": "O Si O O O O O O O O O O O Si Si Si O O Si Si O O O O Si Si O Si Si O Si O Si O O O O Si O Si Si O O O Si O O O O O Si O O O O O O O Si O Si O Si O O Si Si Si Si O O O O Hf O O O Hf O O O Hf O O Hf O O Hf Hf O O Hf O O O O Hf O O O O Hf Hf O Hf O Hf Hf O Hf O O O Hf O O Hf O O Hf O O O Hf Hf O Hf O O O O Hf Hf O O Hf O O O O O Hf O O Lu O B O O B O B O O O B Lu Lu O O O Lu O O", "tags": "10011000111011110011001000001110011011000111110101101001111000011100110012112122211122112221111112212122222121121222112122112111221221122111222111111111111111111111", "positions_angstrom": [[7.382, 8.485, 14.127], [8.002, 7.991, 6.088], [7.133, 3.147, 7.458], [7.907, 6.525, 9.492], [2.618, 5.655, 10.926], [8.863, 3.274, 5.551], [6.727, 7.056, 5.701], [1.797, 2.548, 8.537], [10.02, 4.571, 13.946], [3.131, 8.752, 15.789], [6.86, 4.31, 10.187], [3.029, 1.208, 6.623], [0.112, 5.854, 11.776], [7.535, 9.209, 10.805], [0.782, 3.522, 13.979], [4.438, 9.238, 14.889], [7.755, 9.486, 5.426], [6.931, 1.698, 5.202], [7.044, 4.032, 11.795], [3.416, 0.222, 12.438], [6.109, 5.636, 7.834], [7.339, 0.576, 7.562], [0.573, 3.902, 10.189], [2.779, 5.827, 8.439], [5.842, 5.8, 6.246], [6.678, 1.872, 8.329], [9.803, 2.257, 8.006], [6.895, 0.259, 6.003], [4.434, 9.365, 9.774], [9.143, 7.14, 13.508], [1.283, 4.832, 11.309], [10.271, 7.116, 8.219], [10.006, 3.238, 6.688], [1.777, 0.103, 12.512], [5.45, 3.354, 15.424], [5.298, 10.439, 6.005], [7.516, 7.982, 11.864], [8.375, 1.55, 10.923], [10.113, 4.796, 7.134], [2.876, 5.554, 6.839], [8.895, 7.682, 8.877], [7.254, 1.793, 9.786], [8.017, 2.713, 11.987], [6.071, 9.209, 10.053], [9.437, 5.648, 12.873], [0.404, 1.966, 13.842], [8.03, 8.326, 7.672], [5.093, 6.107, 10.048], [1.516, 6.285, 6.254], [3.835, 1.647, 13.045], [0.739, 0.367, 13.735], [4.183, 9.732, 8.171], [7.94, 0.105, 11.515], [0.881, 2.665, 6.039], [4.234, 6.1, 6.116], [8.899, 8.879, 9.945], [5.653, 4.032, 12.56], [3.884, 10.427, 10.882], [3.521, 6.408, 9.789], [3.01, 3.944, 6.646], [10.464, 6.344, 6.795], [6.355, 4.455, 5.431], [4.367, 0.51, 7.209], [1.749, 3.96, 12.659], [9.943, 1.632, 10.402], [6.521, 5.669, 9.386], [2.219, 2.569, 6.958], [7.271, 3.165, 5.846], [0.302, 2.545, 9.309], [3.512, 8.023, 9.935], [9.401, 7.14, 5.789], [5.075, 1.674, 8.111], [0.277, 9.993, 19.675], [9.225, 10.056, 23.37], [4.068, 1.945, 20.17], [0.459, 1.971, 20.131], [5.725, 8.592, 21.977], [9.466, 5.828, 19.411], [2.225, 0.815, 21.79], [2.226, 3.34, 21.979], [7.476, 0.849, 23.746], [7.26, 8.332, 18.359], [7.696, 10.003, 19.405], [4.042, 4.655, 20.014], [7.474, 7.474, 22.267], [3.974, 6.1, 23.738], [5.573, 6.927, 17.968], [5.922, 5.646, 19.643], [2.226, 10.057, 23.372], [3.976, 8.908, 23.798], [9.223, 0.809, 21.788], [5.76, 0.557, 19.674], [7.414, 1.871, 20.171], [2.258, 9.658, 18.155], [1.525, 10.348, 15.113], [7.222, 7.278, 20.096], [3.972, 3.198, 18.592], [3.976, 0.85, 23.742], [2.226, 8.59, 21.98], [3.94, 9.962, 19.979], [5.726, 6.066, 21.785], [2.287, 5.795, 19.715], [3.975, 2.225, 22.271], [9.225, 3.335, 21.982], [5.725, 4.809, 23.367], [7.472, 3.659, 23.797], [3.974, 7.476, 22.269], [6.081, 1.604, 16.137], [7.474, 8.908, 23.794], [3.904, 8.497, 18.551], [5.415, 1.716, 17.98], [0.476, 3.656, 23.797], [3.708, 5.509, 15.334], [5.726, 10.058, 23.37], [9.227, 8.587, 21.979], [0.472, 6.098, 23.747], [9.168, 0.868, 19.748], [4.024, 9.471, 13.343], [9.229, 6.059, 21.786], [2.163, 0.58, 19.666], [2.22, 6.064, 21.788], [3.976, 3.659, 23.797], [0.574, 4.658, 19.963], [0.546, 8.499, 18.366], [0.475, 7.47, 22.272], [5.083, 0.128, 15.414], [5.437, 5.491, 16.222], [9.213, 7.596, 18.258], [0.476, 8.906, 23.798], [7.475, 6.1, 23.738], [6.979, 6.309, 15.329], [2.225, 4.808, 23.37], [7.474, 2.222, 22.272], [0.602, 7.26, 20.042], [3.921, 7.241, 20.118], [0.476, 2.222, 22.271], [5.725, 3.342, 21.976], [2.339, 1.954, 18.218], [10.368, 5.24, 17.596], [2.471, 4.51, 17.996], [5.728, 0.816, 21.79], [9.225, 4.807, 23.371], [0.473, 0.847, 23.742], [1.635, 3.803, 15.291], [0.598, 3.279, 18.296], [5.593, 9.549, 18.183], [9.058, 0.848, 16.982], [9.882, 10.044, 13.712], [5.491, 4.396, 17.92], [1.817, 9.138, 15.667], [7.465, 8.409, 16.374], [6.774, 7.739, 15.284], [9.666, 10.124, 17.065], [2.261, 7.108, 18.075], [0.839, 8.204, 16.07], [7.984, 7.842, 13.107], [4.043, 3.6, 13.74], [9.305, 8.887, 15.316], [9.432, 1.828, 17.895], [5.344, 7.952, 15.248], [8.005, 5.229, 12.332], [1.753, 5.716, 16.366], [7.998, 1.071, 16.143], [7.742, 4.857, 19.424]]}, "structure_after_r2SCAN": {"cell_angstrom": [10.5, 10.5, 29.0], "elements": "O Si O O O O O O O O O O O Si Si Si O O Si Si O O O O Si Si O Si Si O Si O Si O O O O Si O Si Si O O O Si O O O O O Si O O O O O O O Si O Si O Si O O Si Si Si Si O O O O Hf O O O Hf O O O Hf O O Hf O O Hf Hf O O Hf O O O O Hf O O O O Hf Hf O Hf O Hf Hf O Hf O O O Hf O O Hf O O Hf O O O Hf Hf O Hf O O O O Hf Hf O O Hf O O O O O Hf O O Lu O B O O B O B O O O B Lu Lu O O O Lu O O", "tags": "10011000111011110011001000001110011011000111110101101001111000011100110012112122211122112221111112212122222121121222112122112111221221122111222111111111111111111111", "positions_angstrom": [[7.5, 8.603, 14.066], [8.002, 7.991, 6.088], [7.133, 3.147, 7.458], [7.91, 6.526, 9.486], [2.636, 5.663, 10.921], [8.863, 3.274, 5.551], [6.727, 7.056, 5.701], [1.797, 2.548, 8.537], [10.031, 4.594, 13.921], [3.287, 8.921, 15.781], [6.888, 4.299, 10.149], [3.029, 1.208, 6.623], [0.14, 5.87, 11.745], [7.538, 9.204, 10.79], [0.819, 3.583, 13.995], [4.577, 9.387, 14.848], [7.755, 9.486, 5.426], [6.931, 1.698, 5.202], [7.079, 4.045, 11.759], [3.487, 0.325, 12.391], [6.109, 5.636, 7.834], [7.339, 0.576, 7.562], [0.594, 3.88, 10.21], [2.779, 5.827, 8.439], [5.842, 5.8, 6.246], [6.678, 1.872, 8.329], [9.803, 2.257, 8.006], [6.895, 0.259, 6.003], [4.453, 9.372, 9.767], [9.192, 7.169, 13.453], [1.306, 4.838, 11.304], [10.271, 7.116, 8.219], [10.006, 3.238, 6.688], [1.848, 0.211, 12.434], [5.554, 3.47, 15.378], [5.298, 10.439, 6.005], [7.525, 7.964, 11.833], [8.371, 1.537, 10.923], [10.113, 4.796, 7.134], [2.876, 5.554, 6.839], [8.895, 7.682, 8.877], [7.258, 1.784, 9.782], [8.012, 2.706, 11.983], [6.086, 9.192, 10.023], [9.463, 5.667, 12.841], [0.465, 2.024, 13.855], [8.03, 8.326, 7.672], [5.101, 6.1, 10.044], [1.516, 6.285, 6.254], [3.893, 1.758, 12.977], [0.821, 0.439, 13.67], [4.183, 9.732, 8.171], [7.926, 0.097, 11.514], [0.881, 2.665, 6.039], [4.234, 6.1, 6.116], [8.907, 8.887, 9.933], [5.687, 4.087, 12.513], [3.943, 10.481, 10.844], [3.532, 6.417, 9.784], [3.01, 3.944, 6.646], [10.464, 6.344, 6.795], [6.355, 4.455, 5.431], [4.367, 0.51, 7.209], [1.777, 4.01, 12.672], [9.938, 1.622, 10.398], [6.528, 5.671, 9.382], [2.219, 2.569, 6.958], [7.271, 3.165, 5.846], [0.304, 2.537, 9.313], [3.53, 8.032, 9.942], [9.401, 7.14, 5.789], [5.075, 1.674, 8.111], [0.437, 10.135, 19.611], [9.411, 10.187, 23.302], [4.259, 2.082, 20.096], [0.648, 2.117, 20.052], [5.911, 8.723, 21.909], [9.65, 5.96, 19.346], [2.411, 0.946, 21.722], [2.412, 3.472, 21.911], [7.661, 0.98, 23.678], [7.437, 8.47, 18.296], [7.901, 10.16, 19.295], [4.218, 4.781, 19.955], [7.66, 7.605, 22.199], [4.159, 6.231, 23.67], [5.723, 7.068, 17.889], [6.085, 5.796, 19.577], [2.411, 10.188, 23.304], [4.162, 9.039, 23.73], [9.409, 0.941, 21.719], [5.951, 0.7, 19.6], [7.595, 2.012, 20.1], [2.41, 9.792, 18.108], [1.637, 10.424, 15.026], [7.372, 7.438, 20.025], [4.164, 3.34, 18.526], [4.161, 0.981, 23.674], [2.411, 8.721, 21.912], [4.115, 10.103, 19.903], [5.912, 6.197, 21.717], [2.471, 5.922, 19.654], [4.161, 2.356, 22.203], [9.411, 3.466, 21.914], [5.911, 4.94, 23.299], [7.658, 3.791, 23.729], [4.159, 7.607, 22.201], [6.253, 1.745, 16.061], [7.66, 9.039, 23.726], [4.075, 8.642, 18.486], [5.613, 1.858, 17.902], [0.662, 3.788, 23.729], [3.811, 5.604, 15.269], [5.912, 10.19, 23.302], [9.412, 8.718, 21.911], [0.658, 6.229, 23.679], [9.353, 1.025, 19.683], [4.107, 9.597, 13.315], [9.414, 6.19, 21.718], [2.344, 0.721, 19.595], [2.405, 6.195, 21.72], [4.162, 3.79, 23.728], [0.755, 4.79, 19.878], [0.706, 8.637, 18.332], [0.66, 7.601, 22.204], [5.24, 0.271, 15.353], [5.546, 5.65, 16.167], [9.389, 7.727, 18.198], [0.662, 9.038, 23.73], [7.66, 6.232, 23.67], [7.08, 6.411, 15.228], [2.41, 4.939, 23.302], [7.66, 2.353, 22.204], [0.781, 7.394, 19.987], [4.11, 7.372, 20.044], [0.661, 2.353, 22.203], [5.911, 3.473, 21.908], [2.544, 2.084, 18.139], [10.53, 5.371, 17.519], [2.662, 4.653, 17.922], [5.914, 0.947, 21.722], [9.411, 4.938, 23.302], [0.659, 0.978, 23.674], [1.658, 3.908, 15.307], [0.793, 3.401, 18.19], [5.773, 9.684, 18.134], [9.236, 0.958, 16.89], [9.982, 10.094, 13.622], [5.68, 4.543, 17.857], [1.962, 9.232, 15.593], [7.614, 8.475, 16.311], [6.896, 7.849, 15.221], [9.827, 10.222, 16.944], [2.43, 7.244, 18.018], [1.011, 8.266, 15.97], [8.043, 7.888, 13.064], [4.104, 3.706, 13.735], [9.452, 8.928, 15.246], [9.658, 1.925, 17.795], [5.469, 8.088, 15.198], [8.047, 5.239, 12.278], [1.872, 5.882, 16.322], [8.163, 1.221, 16.076], [7.912, 5.02, 19.379]]}, "run_times": ["melt and quench of 2 cells with the learned potential PET-MAD, 64 runs (164 atoms): 3,859 to 5,714 s each on 4 vCPUs (AMD EPYC, Intel Xeon).", "r²SCAN relaxation, 127 runs (164 atoms): 118 to 786 s each on 16 vCPUs (AMD EPYC, Intel Xeon).", "HSE06 single point, 4 runs (164 atoms): 453 to 815 s each on 16 vCPUs (AMD EPYC, Intel Xeon)."]}